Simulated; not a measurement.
{"formula": "Ni4RhCu4", "space_group": "I4/mmm", "property": "plasma frequency and Fermi velocity", "method": {"name": "r²SCAN", "program": "The DFT code and BoltzTraP2 26.3.1", "known_error": "In our tests on 28 metals, its plasma frequencies missed the measured ones by 13% in the median and were mostly too high, most of all in the magnets Fe and FeSn, at 1.7 and 2.6 times the measured."}, "notes": ["BoltzTraP2 interpolated the bands from 1170 irreducible k-points. The sums over the Fermi surface are at 300 K, without spin–orbit coupling. The plasma frequency is Drude's, unscreened. All electrons are taken to have one mean free path λ, which isn't calculated. Correlations that make electrons heavier are left out.", "These are the figures of the magnetic order that is given, and can change much with that order.", "The remaining notes are on the crystal's structure and ground state.", "r²SCAN can give a metal moments that are too large, or that the real one lacks, and can choose the wrong order."], "caution": "The crystal's structure or ground state is in some doubt; see the notes after the results.", "values": {"plasma_frequency_eV": 5.44, "rms_fermi_velocity_1e5_m_per_s": 3.74, "resistivity_times_mean_free_path_1e-16_ohm_m2": 7.86, "lowest_plasma_frequency_eV": 5.37, "highest_plasma_frequency_eV": 5.59, "resistivity_times_mean_free_path_along_best_axis_1e-16_ohm_m2": 7.03, "resistivity_times_mean_free_path_along_worst_axis_1e-16_ohm_m2": 8.35, "spin_polarisation_of_current_percent": 50}, "structure": {"cell": {"a": 7.549, "c": 3.581}, "sites": [["Ni", "8h", 0.3333, 0.3333, 0], ["Rh", "2a", 0, 0, 0], ["Cu", "8i", 0.3353, 0, 0]], "relaxed_in": "r²SCAN", "starting_structure": "a calculated one from the Alexandria database"}, "ground_state": {"method": "r²SCAN", "program": "dft", "energy_above_hull_meV_per_atom": 73, "magnetic_order": "ferromagnetic", "kind_of_order_is_decided_in_this_method": false}, "notes_on_the_results": {"notes": ["The plasma frequency is 5.37 eV in the ab plane and 5.59 along c, with a root mean square of 5.44.", "The resistivity times λ is 8.35 × 10⁻¹⁶ Ω m² in the ab plane and 7.03 along c, with a harmonic mean of 7.86.", "The mean plasma frequency is 4.72 eV for the majority spin and 2.71 eV for the minority spin, which add in squares. In these sums the two spins have 0.23 and 0.69 states per eV and atom, with root-mean-square velocities of 6.45 and 2.16 × 10⁵ m/s. With one relaxation time, the current's spin polarisation is 50%, in favour of the majority spin.", "The remaining notes are on the crystal's structure and ground state.", "The magnetic order is undecided, since the lowest states are too close to rank with confidence.", "The ground state leaves out spin–orbit coupling, which is strong on Rh, and can change or remove the moments, and with them the order and any gap."]}, "run_times": {"this_property": ["r²SCAN single point with band energies, 10 runs (9 atoms, 1,280 k-points, spin-polarised): from 15 s (bands at 229 k-points) to 50 s (bands at 320 k-points) on 16 vCPUs, summing to 4.9 min.", "BoltzTraP2, band interpolation and Boltzmann transport, 4 runs (9 atoms): from 17 s (16 bands, 457 irreducible k-points) to 24 s (16 bands, 1,170 irreducible k-points) on 4 vCPUs (AMD EPYC), summing to 82 s.", "Together these used 83 vCPU-minutes."]}}